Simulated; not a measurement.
{"formula": "YZrSi2", "space_group": "Amm2", "property": "orbital make-up of the electronic states", "method": {"name": "r²SCAN, with Löwdin's projections of the states", "program": "our DFT code", "known_error": "In our tests on 61 crystals, our DFT code and VASP agreed within 0.05 eV on a centre and 1 point on a share nine times in ten, but another choice of orbitals often changes a share by 10 to 60% of itself, and typically moves a centre by 0.1 eV, or by 0.3 for an early metal's d and 0.7 for a metal's p."}, "notes": ["Our DFT code projects the states on free atoms' orbitals, made orthogonal by Löwdin's method, and our own script averages over energy, so counts and shares are approximate.", "A shell's centre is the mean energy of the middle 80% of its filled states, over all its element's atoms, and its marks are the means around their 10% and 90% points. Its count includes its share of the bonds, so a formally empty shell has one too.", "Energies are from the Fermi level, and states are counted down to −17 eV. A shell may have gaps between its marks, so its centre is a mean and needn't be a level. Weight in a distant band can pull a mark far out, and the centre too.", "Densities of states are of both spins, and are converged to about 5%, except beside narrow peaks and in dips. Those at the Fermi level are averaged over about 0.1 eV, so beside a steep edge they take in its tail.", "The rest of the states lies in shells that aren't named, such as most elements' outer s, or in no orbital, as between the atoms. Most metals' empty p shells aren't projected on, so their neighbours' counts and shares take in part of that weight.", "The d shell of Y is wide enough to take in part of the neighbours' states, so its weight in the filled states and at the Fermi level can be too high."], "structure": {"cell": {"a": 3.807, "b": 3.994, "c": 10.281}, "sites": [["Y", "2a", 0, 0, 0], ["Zr", "2b", 0.5, 0, 0.2828], ["Si", "2a", 0, 0, 0.7243], ["Si", "2b", 0.5, 0, 0.5699]], "relaxed_in": "r²SCAN", "starting_structure": "a calculated one from the Open Quantum Materials Database"}, "values": {"filled_shells": {"Y 4d": {"electrons_per_atom": 2.4, "centre_eV": -2.32, "lower_mark_eV": -7.2, "upper_mark_eV": -0.4}, "Zr 4d": {"electrons_per_atom": 3.1, "centre_eV": -1.91, "lower_mark_eV": -5.7, "upper_mark_eV": -0.3}, "Si 3p": {"electrons_per_atom": 2.9, "centre_eV": -3.28, "lower_mark_eV": -6.8, "upper_mark_eV": -1.5}}, "states_at_the_fermi_level_per_eV_per_atom": 0.38, "mean_states_per_eV_per_atom_in_ranges_from_the_fermi_level": {"−1.5 to 0 eV": 0.54, "−0.3 to 0 eV": 0.47, "0 to 0.3 eV": 0.39, "0 to 1.5 eV": 0.44}, "shares_at_the_fermi_level_percent": {"Zr 4d": 50, "Y 4d": 32, "Si 3p": 10, "the rest": 7}, "states_at_the_fermi_level_per_eV_per_atom_of_its_element": {"Y 4d": 0.49, "Zr 4d": 0.76, "Si 3p": 0.079}}, "ground_state": {"method": "r²SCAN", "program": "our DFT code", "energy_above_hull_meV_per_atom": 67, "magnetic_order": "none"}, "notes_on_the_results": {"notes": ["Within 1.5 eV of the Fermi level the density of states, per eV and atom and averaged over about 0.1 eV, is highest (0.67) at −0.80 eV. It stays above half of that from −1.68 to +0.53 eV, which reaches beyond those 1.5 eV. Within 1.5 eV of the Fermi level it is lowest (0.28) at +0.65 eV."]}, "run_times": {"this_property": ["Our DFT code, r²SCAN single point with density of states (4 atoms, 900 k-points, 5,508-point k-mesh for the density of states): 16 s on 16 vCPUs (AMD EPYC)."]}}